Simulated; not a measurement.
{"property": "core-level binding energies and their shifts (XPS)", "surface": "bare Rh(111)", "species": "PH3 (phosphine), adsorbed whole. Its P is bonded to 1 Rh of the surface.", "structure_from": "r²SCAN+rVV10 in our DFT code relaxed it, after a search with a learned potential. It's the lowest structure found in which the adsorbate stays whole, but the search also met a lower product of a reaction. In that functional it lies at -1.96 eV from the clean slab and the free adsorbate.", "series": ["Core levels after adsorption of the hydrides of Si, P, S and Cl on bare Rh(111), changing the element", "Core levels after adsorption of the hydrides of group 15 on bare Rh(111), changing the element", "Core levels after adsorption of the compounds MH3 on bare Rh(111), changing the central atom M", "Core levels after adsorption of PH3 on the close-packed faces of bare metals, changing the metal"], "slab": "The slab was cut from the bulk crystal, with 4 atomic layers. The lowest 2 are held at the bulk's places. Here its cell has 64 Rh, P and 3 H in all, on 0.99 nm², which makes 1.01 of the added species per nm².", "definition": "A binding energy is the energy that takes one electron out of that atom's core shell, with the other electrons relaxed and the nuclei held, as in the main line of an X-ray photoelectron spectrum (XPS). It counts from the Fermi level. For a shift from a gas, the clean face's work function is added. A shift is this line less the other, so that a positive one is a higher binding energy. Its initial-state part is the change in the depth of the shell's Kohn–Sham level without a hole, and its final-state part is the rest, which is negative where the hole is better screened. Satellites, multiplets and vibrations are left out.", "method": "Plane-wave PAW DFT in VASP 6.6.1, in r²SCAN, RPBE and PBEsol, all on that one structure, with a cutoff of 450 eV, real-space projectors, Gaussian smearing of 0.15 eV, a Γ-centred 3×3 mesh, and the Coulomb kernel cut off across the vacuum. The PAW files are Rh, P_GW and H. Each energy is the difference of two self-consistent total energies, with and without the hole (ΔSCF). The hole is spherical and has no spin, and the rest of the core is frozen. The runs have no spin. The electron goes to the Fermi level. Our own classical correction, for a charge and its mirror image with the calculated dipole, takes out the repulsion of the hole's periodic images. Charges are Bader's, from critic2, and count the hole's own. They're only a rough guide to a shift, since a hole makes its atom's basin swell, and the border between two atoms of one element moves easily. So a species' gain of Bader electrons overstates what the hole draws from the slab, most of all where its atom is bonded to the surface. A bond here is a distance within about 0.4 Å of the sum of two covalent radii.", "scale": "The calculation gives only differences, so each functional is made to match one measured line of each element, which no shift depends on: P 2p3/2 at 137.04 eV in PH3 gas (our estimate from the 136.87 eV of Perry et al., 1974, on a later calibration); Rh 3d5/2 at 307.2 eV from the Fermi level in rhodium (as given by the X-Ray Data Booklet).", "known_errors": "Our lab check was on faces of metals, clean and with atoms or small molecules. r²SCAN missed 19 measured shifts of the substrate's own top atoms by 0.07 eV on average, or 20% of their mean size (RPBE by 0.06 eV and PBEsol by 0.06 eV), and by 0.1 at most, and had the right sign in 15 of the 15 of 0.2 eV or more. It missed 34 binding energies by 0.20 eV on average, or 0.05% (RPBE by 0.26 eV and PBEsol by 0.27 eV), and by 0.7 at most. In a change of those from one species or surface to another it missed by 0.29 eV, or 23% of the changes' mean size. That met our own marks. It had no case like this one, with such a species on this sort of substrate, so these values' errors may be larger. On the molecules by which we chose the PAW files, r²SCAN's shifts differed on average from those of all-electron PySCF, whose whole core relaxes, by 0.25 eV for P (7%; 6 molecules; 0.10 eV in the final-state part alone). No all-electron calculation has tested the frozen core of Rh. In tests on Al, Cu or Ru, a line moved by 0.02 eV on average and 0.07 at most with the holes twice as far apart, at the same coverage (6 holes, in PBEsol); by 0.01 eV on average and 0.02 at most with a finer k-mesh (6 holes, in PBEsol); by 0.04 eV on average and 0.14 at most with a cutoff of 600 eV and exact projectors (6 holes, in r²SCAN). At the top of a tall species the holes' distance moved one by 0.11 eV. No thicker slab of a metal was tested. No shift of a surface species from a free molecule was checked against measurements, and such a one also has the error of the face's vacuum level. The lines are for this coverage, and include the field of the species in the other cells. In three PBEsol tests outside metals, a quarter of the coverage moved a line by 0.14 to 0.37 eV, or 14 to 27% of the species' change to the vacuum level. A line also depends on its structure: bonds 0.02 Å shorter moved one molecule's Hf 4f by 0.22 eV.", "substrate": {"about": "Its own lines are of a hole in a supercell of 64 atoms of the bulk crystal, at the slab's calculated lattice. The scales' crystals have lattices of their own, so even a pure metal's line can differ a little from the one that sets its scale.", "binding_energy_eV": {"Rh 3d5/2": {"r²SCAN": 307.22, "RPBE": 307.22, "PBEsol": 307.22}}, "clean_face's_work_function_eV": {"r²SCAN": 5.14, "RPBE": 4.97, "PBEsol": 5.29}, "work_function_with_the_species_in_r²SCAN_eV": 4.48}, "lines": [{"line": "P 2p3/2", "atom": "P1", "which_is": "P in PH3, bonded to 3 H, and to Rh of the surface", "atoms_like_it_with_itself": 1, "bond_lengths_ang": {"H": [1.41, 1.41, 1.41], "surface Rh": [2.19]}, "height_over_the_clean_face's_outermost_heavy_atom_ang": 2.4, "binding_energy_eV": {"r²SCAN": 130.72, "RPBE": 130.69, "PBEsol": 130.59}, "shifts": [{"from": "free PH3's P bonded to 3 H", "eV": {"r²SCAN": -1.18, "RPBE": -1.38, "PBEsol": -1.16}, "initial-state_part_in_r²SCAN_eV": 2.03, "final-state_part_in_r²SCAN_eV": -3.21}], "in_r²SCAN": {"bader_charge_without_and_with_the_hole_e": [1.69, 0.34], "species'_gain_of_bader_electrons_with_the_hole": 0.79, "correction_for_the_hole's_images_already_included_eV": -0.02}}, {"line": "Rh 3d5/2", "atom": "Rh2", "which_is": "surface Rh bonded to 9 Rh, and to P of the species", "atoms_like_it_with_itself": 1, "bond_lengths_ang": {"Rh": "2.70 to 2.76", "species P": [2.19]}, "height_over_the_clean_face's_outermost_heavy_atom_ang": 0.2, "binding_energy_eV": {"r²SCAN": 307.33, "RPBE": 307.27, "PBEsol": 307.23}, "shifts": [{"from": "the substrate's own line", "eV": {"r²SCAN": 0.11, "RPBE": 0.05, "PBEsol": 0.01}, "initial-state_part_in_r²SCAN_eV": -0.23, "final-state_part_in_r²SCAN_eV": 0.34}], "in_r²SCAN": {"bader_charge_without_and_with_the_hole_e": [-0.15, -0.25], "correction_for_the_hole's_images_already_included_eV": 0.0}}], "agreement_of_the_functionals": {"shifts_whose_sign_they_agree_on": 1, "shifts_whose_sign_they_disagree_on": 0, "other_shifts_within_0.1_eV_of_zero_in_one_or_more": 1, "their_mean_span": "0.16 eV, or 25% of the shifts' mean size"}, "clean_face's_top_atoms'_binding_energies_in_r²SCAN_eV": ["Rh bonded to 9 Rh, 0.0 Å deep: 306.79", "Rh bonded to 12 Rh, 2.2 Å deep: 307.41"], "structure": {"about": "In Å, with z along the outward normal. The atoms with lines are numbered, and the rest of the species and the slab's nearest atoms follow.", "cell_ang": [[10.714, 0.0, 0.0], [-5.357, 9.279, 0.0], [0.0, 0.0, 20.0]], "atoms": ["P1 0.00 0.00 0.00", "Rh2 0.02 -0.01 -2.19", "H -0.04 1.24 0.68", "H -1.06 -0.65 0.68", "H 1.08 -0.58 0.70", "Rh -1.33 2.32 -2.34", "Rh 1.36 -2.34 -2.35", "Rh 2.71 -0.01 -2.35", "Rh 1.36 2.32 -2.35", "Rh -2.68 -0.01 -2.34", "Rh -1.33 -2.34 -2.35", "Rh -1.31 0.76 -4.49", "Rh 0.02 -1.55 -4.49", "Rh 1.35 0.76 -4.49"]}, "run_times": ["the ground state of a slab in VASP, in PBEsol and then RPBE and then r²SCAN (68 atoms): 2,306 s on 16 vCPUs (AMD EPYC).", "a core hole of a slab in VASP, in PBEsol and then RPBE and then r²SCAN, 2 runs (68 atoms): 1,515 to 1,984 s each on 16 vCPUs (AMD EPYC, Intel Xeon)."]}